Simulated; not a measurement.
{"series": "Core levels after adsorption of compounds of Mo on bare Al(111)", "what_changes": "the ligands", "about": "These values are gathered from the members' own records, and the series may have further members that aren't given here. A pair of members is compared in the methods that have both. The methods disagree on it if two put it in opposite orders, each by more than any stated margin, and it's otherwise too close to tell if one is within that margin. Signs are counted likewise. A percentage is null where the mean size is within the margin. Agreement between methods doesn't show that they're right.", "quantities": [{"quantity": "Mo 3d5/2 binding energy from the Fermi level, in eV", "methods_and_checks": ["Plane-wave PAW DFT in VASP 6.6.1, as the difference of total energies with and without a core hole, corrected on a surface for the hole's periodic images. Each functional takes the same structure, which r²SCAN+rVV10 in our DFT code relaxed, mostly from a learned potential's proposal. Each element's binding energies are tied to one measured line, so the functionals' agreement on their size shows little, and it's their changes between members that test them. The runs have a frozen core, and on our test molecules r²SCAN's 2p shifts of Al, Si, P and S were on average 6 to 7% larger than all-electron PySCF's, by up to 0.6 eV, and some metals' were off by as large a share or more. A small shift whose initial- and final-state parts nearly cancel can be off by a larger one. A member with unlike atoms of an element gives the sort that its note names. Unless the quantity names an element, that atom can be of another element from one member to the next, as the one that binds comes first. Outside metals each face has its own zero, its vacuum level, so a change of binding energy between faces includes that of their potentials, and spectra wouldn't show it as it stands. Members can differ in their site and coverage, and their own records have the known errors."], "members": [{"member": "MoO2Cl2", "note": "3d5/2 of Mo in MoO2Cl2, bonded to 2 O and 2 Cl, and to 2 Al of the surface; its own record has a doubt; its sort is unchecked against measurements", "r²SCAN": 228.56, "RPBE": 228.5, "PBEsol": 228.49}, {"member": "MoCl5", "note": "3d5/2 of Mo in MoCl5, bonded to 5 Cl, and to Al of the surface; its own record has a doubt; its sort is unchecked against measurements", "r²SCAN": 228.65, "RPBE": 228.46, "PBEsol": 228.37}, {"member": "MoF6", "note": "3d5/2 of Mo in MoF6, bonded to 6 F; its own record has a doubt; its sort is unchecked against measurements", "r²SCAN": 229.25, "RPBE": 229.31, "PBEsol": 229.34}], "agreement": {"margin": 0.1, "all methods": {"on_each_member's_sign": {"agree": 3, "disagree": 0}, "on_each_pair's_order": {"agree": 2, "disagree": 0, "too_close_to_tell": 1}}, "RPBE against r²SCAN": {"on_each_member's_sign": {"agree": 3, "disagree": 0}, "on_each_pair's_order": {"agree": 2, "disagree": 0, "too_close_to_tell": 1}, "mean_difference": -0.0633, "mean_absolute_difference_as_percent_of_the_mean_size": 0.0, "mean_absolute_difference_in_changes_between_members_as_percent_of_their_mean_size": 36.2}, "PBEsol against r²SCAN": {"on_each_member's_sign": {"agree": 3, "disagree": 0}, "on_each_pair's_order": {"agree": 2, "disagree": 0, "too_close_to_tell": 1}, "mean_difference": -0.0867, "mean_absolute_difference_as_percent_of_the_mean_size": 0.1, "mean_absolute_difference_in_changes_between_members_as_percent_of_their_mean_size": 53.6}}}, {"quantity": "shift of the named atom's line from the free molecule's, in eV", "methods_and_checks": ["Plane-wave PAW DFT in VASP 6.6.1, as the difference of total energies with and without a core hole, corrected on a surface for the hole's periodic images. Each functional takes the same structure, which r²SCAN+rVV10 in our DFT code relaxed, mostly from a learned potential's proposal. Each element's binding energies are tied to one measured line, so the functionals' agreement on their size shows little, and it's their changes between members that test them. The runs have a frozen core, and on our test molecules r²SCAN's 2p shifts of Al, Si, P and S were on average 6 to 7% larger than all-electron PySCF's, by up to 0.6 eV, and some metals' were off by as large a share or more. A small shift whose initial- and final-state parts nearly cancel can be off by a larger one. A member with unlike atoms of an element gives the sort that its note names. Unless the quantity names an element, that atom can be of another element from one member to the next, as the one that binds comes first. Outside metals each face has its own zero, its vacuum level, so a change of binding energy between faces includes that of their potentials, and spectra wouldn't show it as it stands. Members can differ in their site and coverage, and their own records have the known errors."], "members": [{"member": "MoO2Cl2", "note": "3d5/2 of Mo in MoO2Cl2, bonded to 2 O and 2 Cl, and to 2 Al of the surface; counted from free MoO2Cl2's Mo bonded to 2 O and 2 Cl; its own record has a doubt; its sort is unchecked against measurements", "r²SCAN": -6.98, "RPBE": -6.69, "PBEsol": -6.56}, {"member": "MoF6", "note": "3d5/2 of Mo in MoF6, bonded to 6 F; counted from free MoF6's Mo bonded to 6 F; its own record has a doubt; its sort is unchecked against measurements", "r²SCAN": -10.35, "RPBE": -9.64, "PBEsol": -9.47}], "agreement": {"margin": 0.1, "all methods": {"on_each_member's_sign": {"agree": 2, "disagree": 0}, "on_each_pair's_order": {"agree": 1, "disagree": 0}}, "RPBE against r²SCAN": {"on_each_member's_sign": {"agree": 2, "disagree": 0}, "on_each_pair's_order": {"agree": 1, "disagree": 0}, "mean_difference": 0.5, "mean_absolute_difference_as_percent_of_the_mean_size": 5.8, "mean_absolute_difference_in_changes_between_members_as_percent_of_their_mean_size": 12.5}, "PBEsol against r²SCAN": {"on_each_member's_sign": {"agree": 2, "disagree": 0}, "on_each_pair's_order": {"agree": 1, "disagree": 0}, "mean_difference": 0.65, "mean_absolute_difference_as_percent_of_the_mean_size": 7.5, "mean_absolute_difference_in_changes_between_members_as_percent_of_their_mean_size": 13.6}}}, {"quantity": "Cl 2p3/2 binding energy from the Fermi level, in eV", "methods_and_checks": ["Plane-wave PAW DFT in VASP 6.6.1, as the difference of total energies with and without a core hole, corrected on a surface for the hole's periodic images. Each functional takes the same structure, which r²SCAN+rVV10 in our DFT code relaxed, mostly from a learned potential's proposal. Each element's binding energies are tied to one measured line, so the functionals' agreement on their size shows little, and it's their changes between members that test them. The runs have a frozen core, and on our test molecules r²SCAN's 2p shifts of Al, Si, P and S were on average 6 to 7% larger than all-electron PySCF's, by up to 0.6 eV, and some metals' were off by as large a share or more. A small shift whose initial- and final-state parts nearly cancel can be off by a larger one. A member with unlike atoms of an element gives the sort that its note names. Unless the quantity names an element, that atom can be of another element from one member to the next, as the one that binds comes first. Outside metals each face has its own zero, its vacuum level, so a change of binding energy between faces includes that of their potentials, and spectra wouldn't show it as it stands. Members can differ in their site and coverage, and their own records have the known errors."], "members": [{"member": "MoO2Cl2", "note": "2p3/2 of Cl in MoO2Cl2, bonded to Mo, and to Al of the surface; its own record has a doubt; its sort is unchecked against measurements", "r²SCAN": 198.57, "RPBE": 198.59, "PBEsol": 198.66}, {"member": "MoCl5", "note": "2p3/2 of Cl in MoCl5, bonded to Mo, and to Al of the surface; its sort is unchecked against measurements", "r²SCAN": 198.87, "RPBE": 198.87, "PBEsol": 198.92}], "agreement": {"margin": 0.1, "all methods": {"on_each_member's_sign": {"agree": 2, "disagree": 0}, "on_each_pair's_order": {"agree": 1, "disagree": 0}}, "RPBE against r²SCAN": {"on_each_member's_sign": {"agree": 2, "disagree": 0}, "on_each_pair's_order": {"agree": 1, "disagree": 0}, "mean_difference": 0.01, "mean_absolute_difference_as_percent_of_the_mean_size": 0.0, "mean_absolute_difference_in_changes_between_members_as_percent_of_their_mean_size": 6.7}, "PBEsol against r²SCAN": {"on_each_member's_sign": {"agree": 2, "disagree": 0}, "on_each_pair's_order": {"agree": 1, "disagree": 0}, "mean_difference": 0.07, "mean_absolute_difference_as_percent_of_the_mean_size": 0.0, "mean_absolute_difference_in_changes_between_members_as_percent_of_their_mean_size": 13.3}}}, {"quantity": "shift from the substrate's own line, of a surface atom that the species has changed, in eV", "methods_and_checks": ["Plane-wave PAW DFT in VASP 6.6.1, as the difference of total energies with and without a core hole, corrected on a surface for the hole's periodic images. Each functional takes the same structure, which r²SCAN+rVV10 in our DFT code relaxed, mostly from a learned potential's proposal. Each element's binding energies are tied to one measured line, so the functionals' agreement on their size shows little, and it's their changes between members that test them. The runs have a frozen core, and on our test molecules r²SCAN's 2p shifts of Al, Si, P and S were on average 6 to 7% larger than all-electron PySCF's, by up to 0.6 eV, and some metals' were off by as large a share or more. A small shift whose initial- and final-state parts nearly cancel can be off by a larger one. A member with unlike atoms of an element gives the sort that its note names. Unless the quantity names an element, that atom can be of another element from one member to the next, as the one that binds comes first. Outside metals each face has its own zero, its vacuum level, so a change of binding energy between faces includes that of their potentials, and spectra wouldn't show it as it stands. Members can differ in their site and coverage, and their own records have the known errors."], "members": [{"member": "MoO2Cl2", "note": "2p3/2 of surface Al bonded to 7 Al, and to O of the species; its own record has a doubt; its sort is unchecked against measurements", "r²SCAN": 0.1, "RPBE": 0.13, "PBEsol": 0.12}, {"member": "MoCl5", "note": "2p3/2 of surface Al bonded to 6 Al, and to Cl of the species; its sort is unchecked against measurements", "r²SCAN": 0.45, "RPBE": 0.47, "PBEsol": 0.47}, {"member": "MoF6", "note": "2p3/2 of surface Al bonded to 9 Al, and to F of the species; its sort is unchecked against measurements", "r²SCAN": 0.51, "RPBE": 0.53, "PBEsol": 0.52}], "agreement": {"margin": 0.1, "all methods": {"on_each_member's_sign": {"agree": 2, "disagree": 0, "too_close_to_tell": 1}, "on_each_pair's_order": {"agree": 2, "disagree": 0, "too_close_to_tell": 1}}, "RPBE against r²SCAN": {"on_each_member's_sign": {"agree": 2, "disagree": 0, "too_close_to_tell": 1}, "on_each_pair's_order": {"agree": 2, "disagree": 0, "too_close_to_tell": 1}, "mean_difference": 0.0233, "mean_absolute_difference_as_percent_of_the_mean_size": 6.6, "mean_absolute_difference_in_changes_between_members_as_percent_of_their_mean_size": 2.4}, "PBEsol against r²SCAN": {"on_each_member's_sign": {"agree": 2, "disagree": 0, "too_close_to_tell": 1}, "on_each_pair's_order": {"agree": 2, "disagree": 0, "too_close_to_tell": 1}, "mean_difference": 0.0167, "mean_absolute_difference_as_percent_of_the_mean_size": 4.7, "mean_absolute_difference_in_changes_between_members_as_percent_of_their_mean_size": 2.4}}}]}